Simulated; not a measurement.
{"formula": "WSi2", "space_group": "P6_222", "property": "surface energy and band edges", "of": {"face": "(1 0 -1 1)", "termination": "half a plane of Si, with Si at 0.60 Å beneath it as cut"}, "method": {"name": "r²SCAN on a slab, with HSE06 for the band edges that are marked so", "program": "dft", "known_error": "In our tests on ten faces, ionisation energies were on average 0.4 eV off in HSE06 and 0.8 in r²SCAN, and up to 1.1 and 1.7 too low (MgO), and seven faces' affinities 0.3 and 0.4 eV off on average, and up to 0.9 and 1.2; the surface energy is untested."}, "notes": ["The band edges given are the crystal's own.", "Broken Si–Si bonds may be left dangling, and a face that rebonds can have a far lower energy and other band edges.", "The surface stress is rough: in our test on one face of a metal, it went from 0.8 to 1.9 N/m with the mesh and the thickness.", "The cut leaves half of one plane on each side, and a face that ends in a whole plane can have very different values.", "The cut breaks 28.3 Si–Si (2.56 to 2.67 Å), 28.3 W–Si (2.58 to 2.67 Å) and 5.7 W–W (3.18 Å) bonds per nm², for the two new faces together.", "The slab is bare and stoichiometric. A learned potential (PET-OMat) chose its cut and starting positions, from which r²SCAN relaxed it, with its middle held. A reconstruction may have been missed.", "The values leave out spin–orbit coupling.", "The remaining notes are on the crystal's structure and ground state.", "A real form can lie above another if it is made at high pressure or temperature. DFT can also misrank two forms, as r²SCAN puts rutile above anatase, and hcp Co above bcc.", "In an intermetallic compound, boride, carbide or silicide of a transition metal, the gap in r²SCAN can be too wide as well as too narrow."], "caution": "Some of these results are doubtful; see the notes after them.", "values": {"surface_energy_J_per_m2": 2.04, "ionisation_energy_eV": 4.29, "electron_affinity_eV": 4.17, "ionisation_energy_hse06_eV": 4.34, "electron_affinity_hse06_eV": 3.9, "work_function_eV": 4.59, "gap_at_face_eV": 0.0, "tensile_surface_stress_averaged_over_directions_N_per_m": 3.1, "outer_atoms_move_out_from_slab_middle_A": {"Si": -0.09}}, "measured": ["Measured on WSi2 (I4/mmm): work function 4.7 eV (300 K).", "Measured on WSi2 (I4/mmm): work function 4.7 eV (approximate mid-value of reported values).", "Measured on WSi2 (I4/mmm): work function 4.62 eV."], "structure": {"cell": {"a": 4.58, "c": 6.609}, "sites": [["W", "3c", 0.5, 0, 0], ["Si", "6i", 0.1636, 0.3272, 0]], "relaxed_in": "r²SCAN", "starting_structure": "a calculated one from the Materials Project", "slab": {"atoms": 54, "thickness_A": 20.4, "surface_cell": {"a": 4.58, "b": 8.04, "gamma": 73.5}}}, "ground_state": {"method": "r²SCAN", "program": "dft", "energy_above_hull_meV_per_atom": 72, "magnetic_order": "none"}, "notes_on_the_results": {"notes": ["The face has states of its own at the Fermi level. Moments or a larger reconstruction could open a gap and lower the energy.", "In the slab's middle the Fermi level lies 0.3 eV under the crystal's gap. In a thick crystal, charge would pass between the face and the inside and bend the bands, so the ionisation energy and the affinity may be too low by about as much.", "HSE06 was run on a mesh that is coarse for a slab with no gap, so its band edges are less sure.", "Another cut of this face gives 2.0 J/m², as the mean of its two sides.", "Another cut of this face gives 1.98 J/m², as the mean of its two sides.", "The remaining notes are on the crystal's structure and ground state.", "The crystal lies 72 meV per atom above another structure of this formula, a measured one (COD 1532195) in space group I4/mmm."]}, "run_times": {"this_property": ["The learned potential PET-OMat, first guess at the structure, which DFT may not use (9 atoms): 9 s on 4 vCPUs (AMD EPYC).", "The learned potential PET-OMat, screening and relaxations of candidate slabs, 3 runs (at most 128 atoms): from 36 s (1 face) to 4.1 min (14 faces) on 16 vCPUs, summing to 5.6 min.", "r²SCAN relaxation in a fixed cell, 21 runs (cell with vacuum): from 7 s (18 atoms, 25 k-points, 5 steps) to 3.9 min (72 atoms, 20 k-points, 6 steps) on 16 vCPUs, summing to 27 min.", "r²SCAN single point, 28 runs: from 12 s (27 atoms, 20 k-points, cell with vacuum) to 4.8 min (108 atoms, 42 k-points, cell with vacuum) on 16 vCPUs, summing to 42 min.", "r²SCAN single point, 9 runs: from 11 s (18 atoms, 25 k-points, cell with vacuum) to 5.5 min (18 atoms, 840 k-points) on 4 vCPUs, summing to 9.3 min.", "HSE06 single point with band energies (9 atoms, 144 k-points, bands at 3 k-points): 25 s on 16 vCPUs (AMD EPYC).", "r²SCAN single point with band energies, 2 runs (9 atoms, bands at 1 k-point): 6 s (144 k-points) and 8 s (245 k-points) on 4 vCPUs (AMD EPYC).", "HSE06 single point, 7 runs (cell with vacuum): from 75 s (18 atoms, 25 k-points) to 2.0 h (72 atoms, 9 k-points) on 16 vCPUs, summing to 3.1 h.", "Together these used 70 vCPU-hours.", "These runs were for 7 cuts of its faces together."]}}